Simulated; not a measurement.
{"what": "Modifying a surface, as before an etch: O replaced by 2 Br, on bare hexagonal La₂O₃(0001)", "coverage": "2 exchanges in the cell, which is 1.7 per nm², or 2/9 for each (1×1) cell of the unreconstructed face", "series": "The coverage changes, through 1, 2, 4 and 7 in the cell.", "method": "Plane-wave PAW DFT in our DFT code, with a smooth cutoff centred on 570 eV, a Γ-centred 2×2 mesh, a dipole correction, and Gaussian smearing of 0.02 eV, extrapolated to zero. Slabs and gases were relaxed in r²SCAN+rVV10. RPBE, rev-vdW-DF2 and HSE06 are single points on the r²SCAN+rVV10 structures and lattice, and of those only rev-vdW-DF2 has dispersion. The cell keeps the untreated lattice, so a modified layer can be strained. Energies have no zero-point, thermal or spin–orbit terms, and none is a barrier. Each slab's energy had a search for lower electronic states, spin-polarised ones included (a lighter one in HSE06). Each gas is the lowest of a few shapes, in each functional's own lowest spin, which needn't be the measured ground state.", "starting_surface": "La₃₆O₅₄, over 120.3 Å². The slab was cut from the bulk crystal, with 2 layers of five planes, of which the lowest is held. Its back is bare and relaxed.", "search": "Basin hopping with short anneals, on the learned potentials PET-MAD-XS and PET-MAD-S (1.6), which have no spin, tried 5,191 structures, with the added atoms on the surface, in its bonds and beneath it. From the lowest, 200 more were tried on another learned potential. The lowest structures at a neighbouring coverage (after a further search) and with other added elements were also tried here, first on a learned potential. The surface's own atoms could move, but none was added or lost beyond the exchange, which fixes only the net composition. A structure didn't count if a molecule had come off, if two like added atoms had bonded, if one lay among the held atoms, or if it stood over 6 Å above the starting top. DFT calculated 20 of them and relaxed 19, with PET-MAD-S choosing the optimiser's steps. The lowest in this cell needn't be the real surface's form, nor one that it can reach.", "known_errors": "This surface's values haven't been checked against measurements. On elemental metals, r²SCAN+rVV10 overbound 14 measured adatoms by a mean 12% of their bonds (0.41 eV), and RPBE erred by 5%. Against nine measured enthalpies of reactions among main-group gases, the bare electronic energies were off by a mean 2% (0.16 eV) in r²SCAN+rVV10, 8% in RPBE, 5% in rev-vdW-DF2 and 2% in HSE06. Against four of tungsten's fluorides, which also lack spin–orbit coupling, r²SCAN+rVV10 overbound by a mean 7% (0.9 eV). Removal energies haven't been checked against measurements, and aren't etch rates. They can jump by several eV between coverages, with how well the hole heals. Of about 1,600 whose remaining atoms another calculation also reached, a fifth were over 10% lower with the rest in its lowest known form. RPBE's removal energies can be far below the others'. In one test each on Si, TiN and HfO₂, relaxing the slabs in RPBE at its own volume raised them by 1, 5 and 19% (up to 0.65 eV), which closed under a fifth of that difference. A second search, twice as hard and from another seed, ended over 0.05 eV a cell above or below the first in 3 of 78 plain overlayers, and in 33 of 76 rebuilt layers. Those 33 differed by a median 3% of the mean reaction energy (0.04 eV), and four by over 10%. On the same structures and one k-point, VASP differed from our DFT code by a mean 0.7% in both 173 reaction energies (0.01 eV) and 100 removal energies (0.03 eV).", "lowest_structure_in_r²SCAN+rVV10": "The added atoms lie on the surface, and break none of its back bonds. New bonds among the surface's own atoms: 3 La–O.", "reaction_energies_eV (negative is downhill)": [{"reaction": "O(surface) + 2 HBr(g) → 2 Br(surface) + H₂O(g)", "mean_from_the_starting_surface": {"r²SCAN+rVV10": -2.85, "RPBE": -1.91, "rev-vdW-DF2": -2.45, "HSE06": -2.69}, "methods_on_its_sign": "they agree", "mean_from_1_to_2_in_the_cell": {"r²SCAN+rVV10": -2.85, "RPBE": -1.99, "rev-vdW-DF2": -2.48, "HSE06": -2.7}}, {"reaction": "O(surface) + Br₂(g) → 2 Br(surface) + 1/2 O₂(g)", "mean_from_the_starting_surface": {"r²SCAN+rVV10": -1.42, "RPBE": -0.5, "rev-vdW-DF2": -0.91, "HSE06": -1.16}, "methods_on_its_sign": "they agree"}], "taking_off_an_atom": {"about": "The energy to take one atom of the surface into the gas, alone or with ligands from within 5 Å. PET-MAD-S ranked up to 12 unlike atoms that have enough within that reach, mostly with only their own and the nearest others, and DFT relaxed what the easiest of those left behind. That had no further search, so each value is an upper bound on its reaction's energy in this cell. A lone atom was taken from a modified site. Bonds and moves are net changes, since a like atom can drop into the hole. Only these products were tried.", "from_this_surface": [{"leaves_as": "LaBr₃(g)", "its_unpaired_electrons_in_r²SCAN+rVV10": 0, "energy_eV": {"r²SCAN+rVV10": 6.76, "RPBE": 3.53, "rev-vdW-DF2": 6.09, "HSE06": 5.22}, "methods_on_the_sign": "they agree", "bonds_cut": {"La–O": 4, "La–Br": 6}, "net_bonds_gained_by_the_rest": {"La–O": 1}, "its_ligands": "It had 2 of its 3 ligands, and took 1 from other atoms.", "atoms_tried": 2, "largest_move_of_the_rest_Å": 2.17}]}, "the_modified_layer": {"about": "All in r²SCAN+rVV10, as means over each group. For the surface's own atoms, two numbers are the values before and after the modification. Bonds are judged by distance. A back bond joins two of the starting surface's atoms, other than H and terminal groups, and counts as broken once it's 25% longer or another atom has gone into it. ICOHP (more negative for a stronger covalent bond, and not a bond energy) and the bond order ICOBI come from our DFT code's own, still provisional projection, and compare only between bonds of the same elements. Bader's charges are left out where their basins are in doubt. Löwdin's depend on the projection, and show only trends.", "added_atoms": [{"atoms": "3 Br, bonded to 3 La", "height_over_those_Å": 2.1, "Bader_charge_e": -0.73, "Löwdin_charge_e": -0.29, "Br–La": {"length_Å": 3.129, "range_Å": [3.05, 3.22], "ICOHP_eV": -2.2, "ICOBI": 0.37}}, {"atoms": "1 Br, bonded to 2 La", "height_over_those_Å": 2.3, "Bader_charge_e": -0.74, "Löwdin_charge_e": -0.35, "Br–La": {"length_Å": 3.177, "range_Å": [3.15, 3.21], "ICOHP_eV": -2.06, "ICOBI": 0.37}}], "lowest_and_highest_added_atom_over_the_starting_top_Å": [1.43, 1.74], "mean_distance_to_the_nearest_like_added_atom_Å": {"Br": 4.15}, "the_surface's_atoms": [{"atoms": "5 La, bonded to 1 Br of the added atoms", "rise_Å": 0.06, "Bader_charge_e": [2.09, 2.06], "change_of_Löwdin_charge_e": -0.07, "back_bonds_an_atom": {"before": 6.0, "kept": 5.6, "lost_in_the_exchange": 0.4}, "kept_back_bonds": {"to": "O", "length_Å": [2.548, 2.553], "ICOHP_eV": [-3.15, -3.26], "ICOBI": [0.484, 0.484]}}, {"atoms": "3 La, bonded to 2 Br of the added atoms", "rise_Å": 0.02, "Bader_charge_e": [2.09, 2.05], "change_of_Löwdin_charge_e": -0.15, "back_bonds_an_atom": {"before": 6.0, "kept": 4.7, "lost_in_the_exchange": 1.3}, "kept_back_bonds": {"to": "O", "length_Å": [2.588, 2.496], "ICOHP_eV": [-2.87, -3.43], "ICOBI": [0.445, 0.506]}}], "broken_back_bonds_in_the_cell": 0}, "levels_eV": {"about": "The edges are the highest filled and lowest empty levels on the mesh, from the vacuum over the top face. The whole slab's are often states of its untreated back, so the upper half's take only levels with a third or more of their weight above about the starting slab's middle, and can jump by 1 eV or more as a level crosses that share. They are a thin slab's, which may be surface states, and aren't the bulk's ionisation energy or electron affinity.", "edges": {"r²SCAN+rVV10": {"before": {"whole_slab": [-5.77, -1.34], "upper_half": [-5.77, -1.35]}, "after": {"whole_slab": [-6.97, -2.87], "upper_half": [-6.97, -2.87]}}, "HSE06": {"before": {"whole_slab": [-6.39, -1.05], "upper_half": [-6.39, -1.05]}, "after": {"whole_slab": [-7.59, -2.48], "upper_half": [-7.59, -2.48]}}}, "rise_of_the_vacuum_level_over_the_held_atoms'_potential": {"r²SCAN+rVV10": 1.4, "RPBE": 1.39, "rev-vdW-DF2": 1.29, "HSE06": 1.4}}, "other_structures": {"others_that_r²SCAN+rVV10_relaxed_to_within_0.01_to_0.2_eV_a_cell": 7, "some_with_other_sites_or_bonds (which needn't be the next lowest)": [{"r²SCAN+rVV10_energy_above_this_one_eV_a_cell": 0.1, "added_atoms": "4 Br bonded to 3 La. Broken bonds of the surface's own: 1. New ones: 4."}]}, "structure": {"about": "Relaxed in r²SCAN+rVV10, in Cartesian Å, and without its 54 deepest atoms.", "cell": [[11.786, 0.0, 0.0], [-5.893, 10.207, 0.0], [0.0, 0.0, 30.0]], "added": ["Br 4.02 9.20 14.02", "Br 5.98 3.13 13.99", "Br 1.99 5.52 13.73", "Br -0.07 9.08 13.70"], "others": ["O -3.94 9.04 12.46", "O -0.04 2.26 12.46", "O -2.06 5.59 12.34", "O 5.93 5.81 12.11", "La 1.88 1.09 11.82", "La 7.81 4.51 11.77", "La 5.96 8.01 11.75", "La 4.10 4.49 11.75", "La -2.11 7.84 11.72", "La -0.12 4.46 11.70", "La 9.98 1.10 11.68", "La 5.90 1.14 11.67", "La 2.06 7.91 11.64", "O 7.97 2.16 11.46", "O 3.87 2.20 11.42", "O 3.99 9.07 10.99", "O 1.32 9.77 10.52", "O 3.49 6.36 10.46", "O 0.12 6.78 10.42", "O 0.37 0.25 10.27", "O -1.92 9.79 10.26", "O -3.85 6.89 10.25", "O 1.66 3.58 10.20", "O -1.72 3.52 10.16", "O 5.93 3.62 10.13", "La 7.83 2.34 8.78", "La 3.93 2.30 8.76", "La -3.89 9.09 8.71", "La 5.89 5.63 8.71", "La -0.06 9.02 8.71", "La 1.93 5.62 8.71", "La 0.04 2.31 8.71", "La -1.96 5.65 8.67", "La 3.89 9.05 8.65"]}, "run_times": ["r²SCAN+rVV10 relaxation of the starting surface in our DFT code, with other functionals' single points (90 atoms): 2,592 s on 16 vCPUs (Intel Xeon).", "r²SCAN+rVV10 relaxations of a gas in our DFT code, with other functionals' single points, 5 runs (2 to 4 atoms): 69 to 800 s each on 8 vCPUs (AMD EPYC).", "relaxations with the treatment undone, on the learned potential PET-MAD-S (1.6): 105 s on 16 vCPUs (AMD EPYC 9755).", "HSE06 single points in our DFT code, from r²SCAN+rVV10's states, 2 runs (90 to 92 atoms): 48 to 82 s each on one H100.", "basin hopping on the learned potentials PET-MAD-XS and PET-MAD-S (1.6), 3 runs (92 atoms): 718 to 1,237 s each on 16 vCPUs (AMD EPYC, Intel Xeon).", "random changes to structures, with no calculation: 8 s on 4 vCPUs (AMD EPYC).", "relaxations with a learned potential, and not DFT, 3 runs (92 atoms): 1 to 8 s each on one shared H100.", "r²SCAN+rVV10 relaxations of a coverage's candidates in our DFT code, with other functionals' single points (92 atoms): 4,981 s on 16 vCPUs (Intel Xeon).", "r²SCAN+rVV10 relaxations of the surfaces that products leave behind, in our DFT code, with other functionals' single points (88 atoms): 930 s on 16 vCPUs (Intel Xeon)."]}